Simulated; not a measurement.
{"formula": "RbFeCl4", "space_group": "Pnma", "property": "lattice thermal conductivity", "of": {"temperature_K": 300}, "method": {"name": "harmonic phonons by finite displacements in r²SCAN+U+rVV10", "program": "Our DFT code for the forces and phonopy 4.13 for the interpolation, with our own scripts for the force constants and sums", "known_error": "In our tests of r²SCAN, 11 of 136 crystals with a measured structure had an imaginary mode, and in 7 crystals whose lowest mode was at 20i to 73i cm⁻¹, VASP's lay within 9 cm⁻¹ of it."}, "notes": ["The remaining notes are on the crystal's structure and ground state.", "In our tests on five chlorides and bromides, the gap in r²SCAN with a U was up to 1.5 eV too narrow.", "r²SCAN+U+rVV10 can choose the wrong magnetic order, or give one to a crystal that really has none."], "caution": "Some of these results are doubtful; see the notes after them.", "structure": {"cell": {"a": 10.958, "b": 7.025, "c": 9.267}, "sites": [["Rb", "4c", 0.1848, 0.25, 0.1882], ["Fe", "4c", 0.0682, 0.25, 0.6886], ["Cl", "4c", 0.2364, 0.25, 0.5585], ["Cl", "4c", 0.4005, 0.25, 0.9421], ["Cl", "8d", 0.0739, -0.0021, 0.8303]], "relaxed_in": "r²SCAN+U+rVV10 (U = 2.5 eV on Fe)", "starting_structure": "a measured one from the Crystallography Open Database"}, "values": {"conductivity_W_per_m_K": null}, "ground_state": {"method": "r²SCAN+U+rVV10", "program": "our DFT code", "energy_above_hull_meV_per_atom": 0, "magnetic_order": "antiferromagnetic"}, "notes_on_the_results": {"notes": ["No conductivity was calculated, since the Boltzmann equation needs every phonon to be real.", "There are imaginary modes at 6 of the 8 wavevectors that were calculated. The lowest calculated mode is 24i cm⁻¹ at Γ. It has 77% of its kinetic energy on Cl and 22% on Rb. Cl moves furthest. So the crystal would probably distort at 0 K, unless zero-point motion prevents it. Heat can make such a structure stable, which harmonic phonons can't show.", "The remaining notes are on the crystal's structure and ground state.", "An atom of Fe has a shortest bond of 2.20 Å, against 2.04 in the starting structure."]}, "run_times": {"this_property": ["Our DFT code, r²SCAN+U+rVV10 single point, 93 runs (spin-polarised): from 23 s (24 atoms, 32 k-points) to 1.8 min (48 atoms, 16 k-points) on 16 vCPUs, summing to 82 min.", "Our DFT code, PBEsol+U single point (24 atoms, 16 k-points, spin-polarised): 27 s on 4 vCPUs (AMD EPYC).", "Our DFT code, PBEsol+U single point (24 atoms, 60 k-points, spin-polarised): 20 s on 16 vCPUs (AMD EPYC).", "Our DFT code, PBEsol+U relaxation (24 atoms, 16 k-points, spin-polarised, 8 steps): 26 s on 16 vCPUs (AMD EPYC).", "Our DFT code, PBEsol+U single point with band energies, 2 runs (24 atoms, 60 k-points, spin-polarised): 37 s (bands at 16 k-points) and 47 s (bands at 41 k-points) on 16 vCPUs (AMD EPYC).", "Our DFT code, PBEsol+U DFPT permittivity and Born charges with their ground state (24 atoms, 24 k-points, further k-points of its own for the field's response, spin-polarised): 86 s on 16 vCPUs (AMD EPYC).", "phonopy, phonon spectrum and thermal properties from given force constants (24 atoms): 4 s on 4 vCPUs (AMD EPYC).", "phonopy, phonon density of states from given force constants (24 atoms): 2 s on 4 vCPUs (AMD EPYC).", "Together these used 23 vCPU-hours."]}}